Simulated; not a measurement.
{"formula": "ZnV2O6", "space_group": "Pbcn", "property": "point defect", "of": {"defect": "O vacancy", "site": ["O", "8d", 0.0837, 0.1247, 0.5988]}, "method": {"name": "r²SCAN supercell at one k-point, searched from several starting structures in PBEsol, corrected for its size, and set against HSE06's band edges", "program": "VASP 6.6.1, with our DFT code for the band edges and the permittivity, and pydefect 0.10.1 for the correction", "known_error": "Seven anion vacancies' levels were 0.6 eV from measured ones on average; formation energies were 0.5 eV off for Schottky and Frenkel pairs, nearly all in halides, and a like calculation of neutral oxygen vacancies was 0.8 eV off."}, "notes": ["In such a compound of V, HSE06's gap may be too wide as well as too narrow, and the levels' depths err with it. The edges' error also passes into the formation energies of charged states, and of those with a shallow or localised carrier.", "The remaining notes are on the crystal's structure and ground state.", "In our tests on thirteen oxides of pentavalent V, the gap in r²SCAN was from 13% narrower than the measured one to 30% wider, and more often wider."], "caution": "Some of these results are doubtful; see the notes after them.", "structure": {"cell": {"a": 13.515, "b": 5.589, "c": 4.778}, "sites": [["Zn", "4c", 0, 0.188, 0.25], ["V", "8d", 0.1627, 0.3158, 0.7464], ["O", "8d", 0.0837, 0.1247, 0.5988], ["O", "8d", 0.0984, 0.3997, 0.0516], ["O", "8d", 0.2467, 0.3644, 0.4046]], "relaxed_in": "r²SCAN", "starting_structure": "a calculated one from the Materials Cloud three-dimensional crystals database, as copied in the data set Massive Atomic Diversity"}, "values": {"host_band_gap_eV": 3.51, "stable_charges": [2, 1, 0], "further_charges_may_be_stable": true, "transition_levels": [{"charges": "+2/+1", "above_valence_band_eV": 2.67, "below_conduction_band_eV": 0.83, "kind": "electron localised at the defect"}, {"charges": "+1/0", "above_valence_band_eV": null, "below_conduction_band_eV": null}], "formation_energy_with_fermi_level_at_valence_band_top_eV": {"+2": -3.41, "+1": -0.73, "0": null}, "formation_energy_with_fermi_level_in_mid_gap_eV": 0.1, "growth_for_these_energies": {"favours_the_defect": "most", "chemical_potentials_from_elements_at_0_K_eV": {"O": -1.4}, "in_equilibrium_with": ["the phases into which the crystal would decompose, in its place", "solid V₂O₅ from our own calculations", "solid V₆O₁₃ from the Materials Project"]}, "opposite_growth": {"chemical_potentials_from_elements_at_0_K_eV": {"O": -1.1}, "in_equilibrium_with": ["the phases into which the crystal would decompose, in its place", "O₂ gas at 1000 K and 1 bar"], "adds_to_formation_energy_eV": 0.3}, "unpaired_electrons": {"+2": 0, "+1": 1}, "capture_of_a_carrier": {"charge_before": 1, "captures": "hole", "zero_phonon_line_eV": 2.68, "relaxation_energy_eV": 0.73, "mean_phonon_energy_meV": 73, "huang_rhys_factor": 10.1, "classical_barrier_to_nonradiative_capture_eV": 1.28, "emission_peak_if_radiative_eV": 1.94, "emission_width_at_300_K_eV": 0.58}}, "ground_state": {"method": "r²SCAN", "program": "our DFT code", "energy_above_hull_meV_per_atom": 11, "magnetic_order": "none"}, "notes_on_the_results": {"notes": ["Charges from +2 to 0 were calculated, in a supercell of 144 atoms whose images lie 11.1 Å apart. There, at one mean-value k-point, away from Γ, VASP relaxed eight defect structures with PBEsol, and then, with r²SCAN, the best at each charge that the defect held. A relaxation stops, often at its first step in the second functional, once it is predicted to gain under 4 meV more in the first or 8 meV in the second, and that gain is counted. One that runs out of steps may have up to 50 meV left. The size correction (after Kumagai and Oba) uses a static permittivity of 22 to 34 by axis. Of three sites it is on the one that is lowest at a charge of +2, by 0.38 and 0.39 eV in PBEsol. Its other charges were started only there, and on another site its levels may differ.", "Aligned by the mean electrostatic potential, HSE06's valence-band top lies 0.64 eV below r²SCAN's, and its conduction-band bottom 0.45 eV above r²SCAN's, whose gap is 2.41 eV with the supercell's settings. Unless it is said below, a deep level stays put while those edges move, so its depth changes by that edge's shift.", "At the level (+2/+1) the electron is localised on a single V (one with 5 O neighbours). Its energy is taken from the orbital that it fills, in the distorted cell with that orbital empty, since r²SCAN would spread it out, and moves with the conduction-band bottom from r²SCAN to HSE06. The level (+1/0) isn't given: a further electron may well be held like the one before it, but this method can't show how deeply. It isn't known whether the defect can turn negative.", "At a charge of +2, its nearest V (at first 1.67 Å away) moves about 0.55 Å outwards. At a charge of +1 the defect has the localised electron. 73% of its orbital is on one V. The V's 5 bonds to O, of 1.72 to 1.94 Å, lengthen by between 0.00 and 0.10 Å.", "These energies put the crystal 11 meV per atom above its competing phases of other formulas, which is within the functional's error, so it is taken as level with them, which narrows the chemical potentials' range or fixes them.", "At a charge of +1 the defect can capture a hole from the valence-band top, which frees 2.68 eV. The atoms then move, by 1.8 amu^½ Å in mass-weighted distance, and give 0.73 eV to phonons, so the emission peaks at 1.94 eV. Of that relaxation, 0.21 eV is the correction for the cell's size, mostly for the ions' polarisation beyond it. The motion and its forces are only those within the cell. By the forces that set off that motion, the phonons' mean energy is 73 meV, and so the Huang–Rhys factor is 10. That makes the band 0.54 eV wide at half its height in the cold, and 0.58 eV at 300 K. The two states' parabolas cross 1.3 eV up, which is the classical barrier to capture without light. Any error in HSE06's gap passes into these energies. Stiff modes rule the phonons' mean energy, so the Huang–Rhys factor is a lower bound. The hole is taken from its band's edge, though by this method it first traps itself in this crystal, by 0.33 eV, which would lower the zero-phonon line by as much. In our tests in GaN, this method's emission peaks were 0.15 to 0.9 eV too low.", "These further numbers aren't settled. A state at a charge of 0 isn't counted, since this method can't put a further, loosely held electron on the same footing as the trapped first one. If it is counted, then by r²SCAN's own states, at +2, +1 and 0, without the trapped one, (+1/0) lies 0.08 eV inside the conduction band. A carrier in a wide orbital is counted from its band edge there, and moves with it from r²SCAN to HSE06. The energy of so spread an electron depends on the cell. At its one k-point, the perfect crystal's lowest empty level lies 0.00 eV above the conduction-band bottom.", "By this method an electron also traps itself in the perfect crystal, by 0.35 eV, so no more than the rest of its depth binds it to the defect.", "These numbers aren't settled, and are only for information. With the Fermi level at the valence-band top, the formation energy came out at 2.71 eV or less at a charge of 0. A bound isn't a run's energy, but that of the next charge with a weakly bound carrier added.", "O₂ is taken as no richer than at 1000 K and 1 bar, and all else is at 0 K. With the Fermi level less than 1.70 eV above the valence-band top its energy is below zero, so it would form until it had pushed the Fermi level back.", "The remaining notes are on the crystal's structure and ground state.", "Another structure of this formula, one from the Materials Project in space group C2/m, lies 6 meV per atom below the crystal."]}, "run_times": {"this_property": ["Our DFT code, r²SCAN single point (36 atoms, 24 k-points): 17 s on 4 vCPUs (AMD EPYC).", "Our DFT code, HSE06 single point with band energies (36 atoms, 24 k-points, bands at 6 k-points): 4.4 min on 16 vCPUs (AMD EPYC).", "Our DFT code, r²SCAN single point with band energies (36 atoms, 64 k-points, bands at 4 k-points): 8 s on 16 vCPUs (AMD EPYC).", "Our DFT code, r²SCAN DFPT Γ-point phonons, permittivity and Born charges with their ground state (36 atoms, 40 k-points, further k-points of its own for the field's response): 1.8 min on 16 vCPUs (AMD EPYC).", "pydefect, finite-size charge corrections, 10 runs: 2 to 6 s each on 4 vCPUs, summing to 28 s.", "Its runs, timed or not, include those on the perfect crystal, and any on an element, but not those behind its hull of competing phases."]}}